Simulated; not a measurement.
{"material": "amorphous SiO₂/largely crystalline HfO₂ with an oxide layer of 75% Ce and 25% Nb", "family": "dipole layers between amorphous silica and largely crystalline hafnia", "design": {"dopant": "Nb", "codopant": "Ce", "share": 75}, "added_cations_1e14_per_cm2": {"Ce": 5.44, "Nb": 1.81}, "method": "Learned potentials made this structure. NEP89 quenched the two films, and PET-MAD relaxed them, and then, with every mass set to 25 u, melted the middle of the stack at 5000 K, held it at 3200 K for 4.5 ps, cooled it to 1400 K in 9 ps and then to 100 K, and relaxed it. r²SCAN at 500 eV (PAW, Γ point, dipole correction) then relaxed it for up to 12 steps, towards 0.12 eV/Å. Atoms tagged 0 stayed where the potentials put them, and those tagged 2 moved as one body. The undoped stacks' and crystalline oxides' values were calculated beforehand in the DFT code, with the same PAW files. A threshold shift is the vacuum step of a blank, which is the same stack with a layer of HfO₂, less this stack's.", "check_against_measurements": "This method missed its check: for six elements, differences between mean shifts were 0.32 V off, where 0.25 was allowed and predicting no change gives 0.44. That supports a large change's direction, and not its size. The other quantities are unchecked. No measured shift was compared for Ce. No measured shift was compared for Nb.", "limits": "There is no silicon channel, gate metal or fixed charge, and the layer was put at the interface by hand. The potentials have no explicit long-range electrostatics. PET-MAD's energies favour large dipoles more than r²SCAN's do, so it probably exaggerates differences between layers. The slab's free faces can set its gap. The melt's height is fixed by an assumed volume for each oxide, which the added thickness mostly repeats.", "note": "This is one small glass. Its step scatters from glass to glass by 0.6 to 1.2 V, depending on the layer, so only the mean of many is a prediction. A state's shares are as the DFT code divides it among the atoms, and another division would give other shares.", "zero_of_the_shifts": "The blank only adds HfO₂ to HfO₂, which should shift nothing, yet its vacuum step lies 0.26 ± 0.05 V from that of the stack with no layer, for an unknown cause. So the zero of these shifts is unsure by about that much, and those from the blank were mostly more negative than the measured ones.", "threshold_shift_of_all_cells_V": {"mean": -0.548, "standard_error": 0.058, "cells": 121, "mean_from_the_stack_with_no_layer": -0.285}, "left_out_of_the_mean_because": "the gap was under 0.2 eV", "r2SCAN": {"vacuum_step_hafnia_less_silica_eV": -0.161, "slab_gap_eV": 0.132, "highest_filled_state_shares": {"O": 0.96, "Si": 0.0, "Hf": 0.04, "Ce": 0.0, "Nb": 0.0}, "lowest_empty_state_shares": {"O": 0.04, "Si": 0.0, "Hf": 0.0, "Ce": 0.95, "Nb": 0.0}, "threshold_shift_V": -1.535, "largest_force_left_eV_per_angstrom": 0.103, "dopants": {"Ce": {"effective_coordination_number": 4.79, "oxygen_bond_angstrom": 2.22, "share_of_its_oxygens_on_Si": 0.3, "share_of_its_oxygens_on_Hf": 0.6}, "Nb": {"effective_coordination_number": 4.07, "oxygen_bond_angstrom": 1.882, "share_of_its_oxygens_on_Si": 0.3, "share_of_its_oxygens_on_Hf": 0.5}}, "Si_O_Si_bridges": 39, "oxygens_on_one_Si": 18, "O_O_bonds": 0}, "structure_from_the_learned_potentials": {"cell_angstrom": [10.5, 10.5, 30.0], "elements": "O O O O O Si Si O O O O O O O Si O O Si O O O Si Si Si Si O O Si O O O Si O Si O O O O O O O Si O O O Si O Si O O Si Si O O Si O Si O O Si Si O O O Si O Si O O Si O Si O O O O Hf Hf O Hf Hf O O O O O O O O Hf O O Hf Hf O Hf O Hf Hf O O O Hf O Hf Hf O Hf O Hf O O O O Hf O Hf Hf O Hf O Hf O Hf O O O O O O O O O O O O O O O Hf Hf Hf O O O O O Ce O O Ce O Ce Nb O O O Ce O O Ce O O O O O Ce O Nb", "tags": "0001000011000001111000010111010011111001001001101011111011010011100111102112122122111112222121222111112112221121221212221112111222121122212121121111111111111111111111111", "positions_angstrom": [[8.595, 2.858, 5.425], [7.49, 2.323, 7.735], [4.572, 2.184, 8.019], [2.412, 8.919, 13.341], [8.938, 7.068, 8.676], [7.246, 3.088, 6.326], [4.482, 1.883, 6.43], [7.182, 4.684, 6.608], [7.231, 3.666, 11.87], [4.904, 10.417, 9.642], [0.291, 10.341, 8.089], [3.583, 8.041, 5.973], [9.866, 8.601, 6.383], [5.073, 6.066, 6.537], [10.054, 2.414, 6.027], [9.895, 3.911, 11.996], [2.759, 5.468, 12.648], [4.51, 1.518, 9.475], [2.179, 3.008, 12.029], [5.875, 2.416, 5.746], [7.478, 7.368, 6.575], [3.532, 6.531, 6.577], [8.811, 2.454, 8.657], [2.382, 10.117, 12.28], [6.568, 6.095, 7.112], [8.653, 3.704, 9.623], [2.896, 1.162, 9.66], [2.353, 1.112, 17.072], [2.935, 6.519, 8.098], [3.312, 4.658, 10.162], [10.207, 0.818, 5.689], [3.209, 9.513, 6.561], [2.15, 2.726, 16.675], [6.668, 8.064, 12.276], [3.601, 5.102, 16.669], [3.354, 5.282, 19.782], [9.016, 1.147, 9.592], [2.65, 5.409, 5.763], [6.499, 6.269, 8.733], [5.394, 2.391, 10.472], [4.184, 0.282, 6.185], [2.167, 3.931, 6.304], [1.106, 5.996, 9.822], [8.343, 9.506, 8.202], [10.048, 2.59, 7.637], [7.684, 6.746, 9.74], [4.696, 3.931, 12.37], [9.527, 10.202, 9.099], [8.455, 5.834, 10.871], [0.786, 3.398, 5.601], [3.178, 4.198, 11.724], [1.669, 5.835, 13.844], [9.95, 9.21, 10.313], [2.49, 9.31, 10.789], [8.291, 8.767, 14.578], [2.064, 4.099, 7.939], [3.284, 10.052, 9.578], [1.419, 7.677, 19.384], [1.741, 9.798, 5.965], [8.586, 4.199, 11.16], [8.673, 8.107, 7.407], [3.147, 9.31, 8.163], [8.115, 8.123, 13.09], [3.756, 0.475, 12.433], [5.175, 0.176, 13.175], [3.262, 2.797, 5.9], [2.335, 5.307, 9.009], [7.041, 7.881, 10.686], [5.967, 1.596, 12.979], [5.853, 2.842, 11.956], [5.932, 9.494, 12.374], [0.245, 10.005, 6.499], [3.978, 2.783, 24.508], [5.62, 6.41, 21.012], [7.457, 2.979, 15.644], [1.536, 2.782, 24.569], [1.03, 1.072, 20.139], [2.686, 4.532, 24.143], [9.186, 8.031, 22.554], [0.315, 4.02, 16.64], [0.097, 6.281, 23.044], [9.227, 9.787, 24.505], [9.227, 3.517, 17.992], [1.177, 4.831, 18.308], [6.367, 5.538, 15.709], [5.398, 9.759, 20.914], [7.115, 1.437, 19.591], [9.226, 2.786, 24.507], [6.785, 2.784, 24.562], [2.685, 1.031, 24.142], [6.466, 1.034, 22.744], [6.171, 9.436, 18.282], [7.932, 4.533, 24.136], [5.382, 4.717, 19.987], [1.536, 9.78, 24.568], [0.099, 2.783, 23.039], [9.188, 1.04, 22.551], [6.114, 9.515, 16.247], [6.004, 8.045, 19.876], [5.883, 6.371, 18.523], [1.554, 7.897, 16.684], [7.722, 0.411, 16.891], [2.685, 8.03, 24.145], [0.194, 6.119, 20.93], [1.539, 4.457, 20.224], [5.347, 6.284, 23.034], [6.461, 4.534, 22.745], [7.932, 8.033, 24.137], [5.393, 3.633, 18.162], [2.821, 8.791, 15.281], [3.938, 1.034, 22.557], [9.054, 6.67, 18.519], [6.785, 6.284, 24.56], [3.978, 9.786, 24.514], [2.461, 8.58, 20.808], [3.937, 8.038, 22.558], [10.094, 7.656, 16.846], [7.935, 1.034, 24.134], [1.214, 1.033, 22.753], [0.101, 9.781, 23.038], [3.932, 8.081, 19.521], [8.646, 2.822, 19.776], [9.71, 9.048, 18.248], [5.348, 2.783, 23.036], [7.941, 8.693, 20.125], [4.412, 8.247, 16.384], [0.432, 9.559, 20.908], [1.212, 4.534, 22.757], [1.538, 6.281, 24.575], [3.981, 6.284, 24.511], [2.788, 10.441, 20.382], [6.786, 9.784, 24.562], [9.59, 1.022, 19.428], [8.979, 1.68, 13.491], [9.183, 4.54, 22.552], [3.934, 4.538, 22.555], [9.227, 6.283, 24.516], [5.23, 2.909, 20.911], [1.214, 8.028, 22.756], [8.122, 10.305, 18.778], [5.347, 9.784, 23.039], [9.832, 7.795, 20.06], [3.945, 1.301, 17.57], [6.463, 8.035, 22.746], [1.126, 4.51, 14.643], [2.233, 0.114, 15.833], [4.739, 3.272, 15.152], [3.09, 6.752, 18.032], [0.501, 6.681, 13.094], [9.719, 5.677, 16.274], [0.437, 2.424, 13.215], [9.787, 8.672, 15.142], [4.755, 1.09, 19.964], [8.43, 1.576, 15.317], [2.391, 2.623, 20.099], [4.856, 10.187, 14.706], [5.773, 6.901, 12.941], [4.88, 5.598, 14.456], [2.724, 6.704, 14.736], [10.189, 2.271, 15.692], [0.196, 7.38, 11.14], [1.065, 0.502, 12.444], [7.406, 4.417, 19.7], [7.551, 10.225, 14.588], [10.493, 2.958, 20.801], [7.398, 8.057, 15.797], [7.62, 5.247, 17.524], [1.357, 0.734, 18.236], [4.122, 3.299, 16.815]]}, "structure_after_r2SCAN": {"cell_angstrom": [10.5, 10.5, 30.0], "elements": "O O O O O Si Si O O O O O O O Si O O Si O O O Si Si Si Si O O Si O O O Si O Si O O O O O O O Si O O O Si O Si O O Si Si O O Si O Si O O Si Si O O O Si O Si O O Si O Si O O O O Hf Hf O Hf Hf O O O O O O O O Hf O O Hf Hf O Hf O Hf Hf O O O Hf O Hf Hf O Hf O Hf O O O O Hf O Hf Hf O Hf O Hf O Hf O O O O O O O O O O O O O O O Hf Hf Hf O O O O O Ce O O Ce O Ce Nb O O O Ce O O Ce O O O O O Ce O Nb", "tags": "0001000011000001111000010111010011111001001001101011111011010011100111102112122122111112222121222111112112221121221212221112111222121122212121121111111111111111111111111", "positions_angstrom": [[8.595, 2.858, 5.425], [7.49, 2.323, 7.735], [4.572, 2.184, 8.019], [2.293, 9.265, 13.333], [8.938, 7.068, 8.676], [7.246, 3.088, 6.326], [4.482, 1.883, 6.43], [7.182, 4.684, 6.608], [7.351, 3.678, 11.817], [4.921, 10.46, 9.622], [0.291, 10.341, 8.089], [3.583, 8.041, 5.973], [9.866, 8.601, 6.383], [5.073, 6.066, 6.537], [10.054, 2.414, 6.027], [10.008, 4.191, 11.966], [2.925, 5.705, 12.588], [4.518, 1.556, 9.482], [2.373, 3.201, 12.073], [5.875, 2.416, 5.746], [7.478, 7.368, 6.575], [3.532, 6.531, 6.577], [8.811, 2.454, 8.657], [2.361, 10.314, 12.141], [6.568, 6.095, 7.112], [8.746, 3.732, 9.605], [2.903, 1.196, 9.635], [2.404, 1.53, 16.958], [2.935, 6.519, 8.098], [3.385, 4.772, 10.131], [10.207, 0.818, 5.689], [3.209, 9.513, 6.561], [2.167, 3.14, 16.573], [6.769, 8.253, 12.202], [3.708, 5.543, 16.572], [3.465, 5.857, 19.672], [8.997, 1.14, 9.586], [2.65, 5.409, 5.763], [6.499, 6.269, 8.733], [5.391, 2.487, 10.441], [4.184, 0.282, 6.185], [2.167, 3.931, 6.304], [1.082, 5.975, 9.809], [8.343, 9.506, 8.202], [10.048, 2.59, 7.637], [7.663, 6.798, 9.717], [4.861, 4.159, 12.296], [9.527, 10.202, 9.099], [8.413, 5.892, 10.85], [0.786, 3.398, 5.601], [3.328, 4.401, 11.713], [1.901, 6.204, 13.786], [9.968, 9.204, 10.305], [2.501, 9.36, 10.754], [8.367, 9.061, 14.497], [2.064, 4.099, 7.939], [3.302, 10.089, 9.55], [1.595, 8.26, 19.232], [1.741, 9.798, 5.965], [8.674, 4.271, 11.126], [8.673, 8.107, 7.407], [3.147, 9.31, 8.163], [8.208, 8.348, 13.026], [3.791, 0.595, 12.274], [5.194, 0.325, 13.035], [3.262, 2.797, 5.9], [2.335, 5.307, 9.009], [7.139, 8.017, 10.617], [5.972, 1.746, 12.924], [5.918, 2.973, 11.893], [5.999, 9.662, 12.261], [0.245, 10.005, 6.499], [4.171, 3.39, 24.376], [5.797, 6.977, 20.884], [7.438, 3.242, 15.059], [1.729, 3.389, 24.436], [1.157, 1.636, 20.02], [2.879, 5.138, 24.011], [9.379, 8.638, 22.422], [0.368, 4.493, 16.515], [0.29, 6.888, 22.912], [9.42, 10.393, 24.372], [9.255, 4.025, 17.813], [1.247, 5.286, 18.178], [6.498, 5.852, 15.675], [5.576, 10.379, 20.774], [7.229, 1.991, 19.384], [9.419, 3.393, 24.374], [6.978, 3.39, 24.429], [2.878, 1.638, 24.01], [6.658, 1.641, 22.611], [6.353, 9.879, 18.158], [8.125, 5.14, 24.003], [5.489, 5.267, 19.912], [1.729, 10.387, 24.435], [0.292, 3.39, 22.906], [9.381, 1.647, 22.418], [6.228, 9.877, 16.159], [6.16, 8.653, 19.842], [5.951, 6.892, 18.407], [1.737, 8.3, 16.533], [7.794, 0.865, 16.714], [2.878, 8.637, 24.012], [0.387, 6.73, 20.797], [1.645, 5.014, 20.079], [5.54, 6.891, 22.902], [6.654, 5.141, 22.612], [8.125, 8.639, 24.004], [5.324, 4.014, 18.194], [2.97, 9.231, 15.174], [4.131, 1.641, 22.424], [9.226, 7.239, 18.447], [6.978, 6.891, 24.428], [4.171, 10.393, 24.382], [2.615, 9.152, 20.685], [4.13, 8.644, 22.425], [10.289, 8.153, 16.777], [8.128, 1.641, 24.002], [1.407, 1.639, 22.62], [0.294, 10.388, 22.905], [4.109, 8.668, 19.44], [8.746, 3.358, 19.622], [9.854, 9.602, 18.094], [5.541, 3.39, 22.903], [8.113, 9.287, 20.016], [4.511, 8.686, 16.422], [0.583, 10.138, 20.767], [1.405, 5.141, 22.625], [1.731, 6.888, 24.442], [4.174, 6.891, 24.378], [2.931, 11.019, 20.284], [6.979, 10.391, 24.43], [9.708, 1.576, 19.314], [9.209, 1.767, 13.324], [9.376, 5.146, 22.419], [4.127, 5.144, 22.422], [9.42, 6.89, 24.383], [5.412, 3.468, 20.814], [1.406, 8.635, 22.623], [8.262, 10.846, 18.629], [5.54, 10.391, 22.906], [10.006, 8.408, 19.977], [3.984, 1.708, 17.46], [6.656, 8.641, 22.613], [1.308, 4.96, 14.63], [2.294, 0.548, 15.695], [4.782, 3.619, 15.126], [3.341, 7.309, 17.937], [0.7, 6.994, 13.003], [9.818, 6.196, 16.186], [0.588, 2.632, 13.171], [9.869, 9.076, 15.049], [4.836, 1.71, 19.836], [8.494, 1.895, 15.101], [2.551, 3.172, 19.908], [4.865, 10.362, 14.569], [5.901, 7.076, 12.851], [5.021, 5.796, 14.383], [2.999, 7.111, 14.575], [10.193, 2.763, 15.504], [0.078, 7.331, 11.084], [1.106, 0.787, 12.16], [7.499, 4.959, 19.55], [7.579, 10.489, 14.458], [10.64, 3.542, 20.635], [7.49, 8.376, 15.748], [7.768, 5.909, 17.467], [1.432, 1.151, 18.139], [4.122, 3.733, 16.789]]}, "run_times": ["melt and quench of 2 cells with the learned potential PET-MAD, 64 runs (169 atoms): 2,095 to 5,695 s each on 4 vCPUs (AMD EPYC, Intel Xeon).", "r²SCAN relaxation, 127 runs (169 atoms): 546 to 6,864 s each on 16 vCPUs (AMD EPYC, Intel Xeon).", "HSE06 single point, 4 runs (169 atoms): 672 to 1,962 s each on 16 vCPUs (AMD EPYC, Intel Xeon).", "r²SCAN relaxation, with no result as it passed its time limit: 21,604 s on 16 vCPUs (Intel Xeon)."]}